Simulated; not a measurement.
{"formula": "KPbNiF6", "space_group": "P312", "property": "refractive index and optical absorption", "method": {"name": "r²SCAN+U by independent particles, moved to HSE06's gap, without excitons, local fields, phonons or spin–orbit coupling", "program": "dft", "known_error": "We have no test on magnets, and in our tests on 54 other crystals with direct gaps over 1.2 eV, it missed the refractive index measured below the gap by 3% on average."}, "notes": ["HSE06 can hold up moments and open a false gap in a compound that is really a metal, as many with one d electron or a mixed valence are.", "The onsets share the error of HSE06's gap. In our tests on 44 magnetic insulators of 3d metals, HSE06 missed the measured gap, mostly an edge of absorption, by 0.7 eV on average, and was usually too wide.", "The remaining notes are on the crystal's structure and ground state.", "In our tests on five chlorides and bromides, the gap in r²SCAN with a U was up to 1.5 eV too narrow. We have tested no fluoride, whose gap may be several eV too narrow.", "r²SCAN+U can choose the wrong magnetic order, or give one to a crystal that really has none."], "caution": "Some of these results are doubtful; see the notes after them.", "structure": {"cell": {"a": 5.692, "c": 5.578}, "sites": [["K", "1a", 0, 0, 0], ["Pb", "1d", "1/3", "2/3", 0.5], ["Ni", "1f", "2/3", "1/3", 0.5], ["F", "6l", 0.3845, 0.0332, 0.2972]], "relaxed_in": "r²SCAN+U (U = 2.4 eV on Ni)", "starting_structure": "a calculated one from the Alexandria database"}, "values": {"refractive_index_at_long_wavelengths": 1.63, "electronic_permittivity": 2.66, "refractive_index_at_589_nm": 1.68, "refractive_index_at_589_nm_by_polarisation": {"across c": 1.76, "along c": 1.5}, "birefringence_at_long_wavelengths": 0.085, "birefringence_at_589_nm": 0.261, "abbe_number": null, "onset_of_direct_absorption_at_1_per_μm_eV": 1.57, "onset_above_band_gap_eV": 0.4, "onset_of_direct_absorption_at_10_per_μm_eV": 1.57, "direct_absorption_at_589_nm_per_μm": 0, "efficiency_of_an_ideal_solar_cell_0.5_μm_thick_by_direct_absorption_percent": 4.8}, "ground_state": {"method": "r²SCAN+U", "program": "dft", "energy_above_hull_meV_per_atom": 118, "magnetic_order": "antiferromagnetic"}, "notes_on_the_results": {"notes": ["Every transition is moved up by 0.87 eV, which makes the least direct gap 1.57 eV, as in HSE06. The band gap in HSE06 is 1.17 eV, and without phonons nothing is absorbed between the two.", "The transition across r²SCAN+U's least direct gap is forbidden or nearly so: its Kane energy 2|p|²/m is under 0.01 eV. No transition at that point up to 3.0 eV higher has a mean Kane energy of 1 eV. But absorption is strong just above that gap, so the transition across the least direct gap doesn't describe the edge.", "Up to 9 eV, the mean ε₂, smoothed by 0.1 eV, has 5 peaks, of which the lowest in energy and the most prominent are 2.4 at 2.8 eV, 2.1 at 4.8 eV, 2.1 at 6.2 eV and 1.3 at 8.3 eV.", "The mean index rises by 0.2775 from 656 to 486 nm, for an Abbe number of 2.5, which doesn't count, since the crystal absorbs at or near those wavelengths.", "Sunlight (AM1.5G) offers 41.3 mA/cm² above the band gap of 1.17 eV, of which a film 500 nm thick on a mirror, with no reflection at its front, absorbs 6.3 by direct transitions. With only the radiative loss of a perfect absorber with that gap, a film's efficiency would be 4.8%. With so indirect a gap a real film also absorbs with a phonon's help, as silicon does, and could be far more efficient. That is as uncertain as the absorption near the edge.", "The shift exceeds the gap that it corrects, so the strength of the absorption near the edge is uncertain. Where that absorption is strong, the index is uncertain too, even at long wavelengths. In a magnet one shift for all transitions is crude, and those within an ion's own shell, which colour many such crystals, are missing. If p, d or f levels of Pb form a band edge, spin–orbit coupling mixes them, which can brighten a weak or forbidden transition, though not one that parity forbids."]}, "run_times": {"this_property": ["HSE06 single point with band energies (18 atoms, 32 k-points, bands at 1 k-point, spin-polarised): 78 s on 16 vCPUs (Intel Xeon).", "r²SCAN+U single point with independent-particle optics (18 atoms, 150 k-points, 75-point k-mesh for the optics, 156 bands, k·p interpolation between the k-points, spin-polarised): 52 s on 16 vCPUs (Intel Xeon).", "r²SCAN+U single point with independent-particle optics (18 atoms, 150 k-points, 1 k-point for the optics, 35 empty bands, spin-polarised): 43 s on 16 vCPUs (Intel Xeon).", "Together these used 46 vCPU-minutes."]}}